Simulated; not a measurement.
{"formula": "Mg6Ag5Zn", "space_group": "P2/m", "property": "orbital make-up of the electronic states", "method": {"name": "r²SCAN, with Löwdin's projections of the states", "program": "our DFT code", "known_error": "In our tests on 61 crystals, our DFT code and VASP agreed within 0.05 eV on a centre and 1 point on a share nine times in ten, but another choice of orbitals often changes a share by 10 to 60% of itself, and typically moves a centre by 0.1 eV, or by 0.3 for an early metal's d and 0.7 for a metal's p."}, "notes": ["Our DFT code projects the states on free atoms' orbitals, made orthogonal by Löwdin's method, and our own script averages over energy, so counts and shares are approximate.", "A shell's centre is the mean energy of the middle 80% of its filled states, over all its element's atoms, and its marks are the means around their 10% and 90% points. Its count includes its share of the bonds, so a formally empty shell has one too.", "In our tests against measurement (in arXiv:1505.05245 and arXiv:2007.11150), r²SCAN put the d states of Zn and Cd 1.6 to 3.2 eV too high.", "Energies are from the Fermi level, and states are counted down to −12 eV, or −17 for Zn 3d. A shell may have gaps between its marks, so its centre is a mean and needn't be a level. Weight in a distant band can pull a mark far out, and the centre too.", "Densities of states are of both spins, and are converged to about 5%, except beside narrow peaks and in dips. Those at the Fermi level are averaged over about 0.1 eV, so beside a steep edge they take in its tail."], "caution": "Some of these results are doubtful; see the notes after them.", "structure": {"cell": {"a": 4.665, "b": 6.584, "c": 7.368, "beta": 108.25}, "sites": [["Mg", "2i", 0, 0.2521, 0], ["Mg", "4o", 0.3336, 0.2508, 0.6672], ["Ag", "1d", 0.5, 0, 0], ["Ag", "2m", 0.1659, 0, 0.3321], ["Ag", "2n", 0.1671, 0.5, 0.3344], ["Zn", "1e", 0.5, 0.5, 0]], "relaxed_in": "r²SCAN", "starting_structure": "a calculated one from the Alexandria database"}, "values": {"filled_shells": {"Ag 4d": {"electrons_per_atom": 9.9, "centre_eV": -5.45, "lower_mark_eV": -6.1, "upper_mark_eV": -4.8}, "Zn 3d": {"electrons_per_atom": 10.0, "centre_eV": -7.66, "lower_mark_eV": -7.7, "upper_mark_eV": -7.6}}, "states_at_the_fermi_level_per_eV_per_atom": 0.26, "mean_states_per_eV_per_atom_in_ranges_from_the_fermi_level": {"−1.5 to 0 eV": 0.3, "−0.3 to 0 eV": 0.25, "0 to 0.3 eV": 0.27, "0 to 1.5 eV": 0.25}, "shares_at_the_fermi_level_percent": {"Ag 4d": 4, "the rest": 96}, "states_at_the_fermi_level_per_eV_per_atom_of_its_element": {"Ag 4d": 0.023, "Zn 3d": 0.003}}, "ground_state": {"method": "r²SCAN", "program": "our DFT code", "energy_above_hull_meV_per_atom": 9, "magnetic_order": "none"}, "notes_on_the_results": {"notes": ["Within 1.5 eV of the Fermi level the density of states, per eV and atom and averaged over about 0.1 eV, is highest (0.33) at −0.95 eV. Within 1.5 eV of the Fermi level it is lowest (0.23) at +1.30 eV.", "The rest of the states lies in shells that aren't named, such as most elements' outer s, or in no orbital, as between the atoms. At the Fermi level it is so large that the named shells are a poor description. Most metals' empty p shells aren't projected on, so their neighbours' counts and shares take in part of that weight.", "The remaining notes are on the crystal's structure and ground state.", "The crystal's structure is within 0.1 Å of space group Cmmm."]}, "run_times": {"this_property": ["Our DFT code, r²SCAN single point with density of states (12 atoms, 240 k-points, 1,500-point k-mesh for the density of states): 40 s on 16 vCPUs (AMD EPYC)."]}}